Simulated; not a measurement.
{"formula": "TlPu(AsO4)2", "space_group": "C2/m", "property": "orbital make-up of the electronic states", "method": {"name": "r²SCAN+U (U = 1 eV on Pu), with Löwdin's projections of the states", "program": "dft", "known_error": "We haven't tested it with a U on an f shell, and without a U another choice of orbitals often changes a share by 10 to 60% of itself, and typically moves a centre by 0.1 eV, or by 0.3 for an early metal's d and 0.7 for a metal's p."}, "notes": ["The DFT code projects the states on free atoms' orbitals, made orthogonal by Löwdin's method, and our own script averages over energy, so counts and shares are approximate.", "A shell's centre is the mean energy of the middle 80% of its filled states, over all its element's atoms, and its marks are the means around their 10% and 90% points. Its count includes its share of the bonds, so a formally empty shell has one too.", "What a shell has below the lowest energy that is counted, as in the 2s bands of N, O and F, is left out, so its count can be short.", "Energies are from the valence-band top, and states are counted down to −12 eV, or −17 for Tl 6s and As 4s. A shell may have gaps between its marks, so its centre is a mean and needn't be a level. Weight in a distant band can pull a mark far out, and the centre too.", "The U lowers the filled states of the shell that it acts on and raises the empty ones, so these figures depend on its size.", "In reality the 5f states of Pu are much changed by spin–orbit coupling and by correlation, which are left out, so their figures are only a rough guide.", "The shares of the highest filled and the lowest empty state are means over any states that are degenerate with them. Those within 0.3 eV can differ, since a flatter band nearby can outweigh that state.", "The rest of the states lies in shells that aren't named, such as most elements' outer s, or in no orbital, as between the atoms. Most metals' empty p shells aren't projected on, so their neighbours' counts and shares take in part of that weight.", "The d shell of Pu is wide enough to take in part of the neighbours' states, so its weight in the filled states can be too high.", "These states are calculated without spin–orbit coupling, which would split Tl 6p.", "The remaining notes are on the crystal's structure and ground state.", "r²SCAN+U can choose the wrong magnetic order, or give one to a crystal that really has none."], "caution": "The crystal's structure or ground state is in some doubt; see the notes after the results.", "values": {"filled_shells": {"Tl 6s": {"electrons_per_atom": 1.9, "centre_eV": -1.84, "lower_mark_eV": -4.0, "upper_mark_eV": -0.1}, "Tl 6p": {"electrons_per_atom": 0.4, "centre_eV": -2.31, "lower_mark_eV": -4.5, "upper_mark_eV": -0.7}, "Pu 6d": {"electrons_per_atom": 1.5, "centre_eV": -3.89, "lower_mark_eV": -7.0, "upper_mark_eV": -2.1}, "Pu 5f": {"electrons_per_atom": 4.6, "centre_eV": -2.15, "lower_mark_eV": -4.1, "upper_mark_eV": -0.8}, "As 4s": {"electrons_per_atom": 0.5, "centre_eV": -8.36, "lower_mark_eV": -8.9, "upper_mark_eV": -6.5}, "As 4p": {"electrons_per_atom": 1.2, "centre_eV": -4.65, "lower_mark_eV": -5.8, "upper_mark_eV": -1.9}, "O 2p": {"electrons_per_atom": 4.8, "centre_eV": -2.52, "lower_mark_eV": -5.7, "upper_mark_eV": -0.6}}, "shares_within_0.3_eV_of_the_valence_band_top_percent": {"O 2p": 66, "Tl 6s": 26, "Pu 5f": 4, "As 4p": 1, "the rest": 2}, "shares_within_0.3_eV_of_the_conduction_band_bottom_percent": {"Pu 5f": 84, "O 2p": 11, "As 4p": 1, "the rest": 3}, "shares_of_the_highest_filled_state_percent": {"O 2p": 58, "Tl 6s": 29, "Pu 5f": 9, "As 4p": 1, "the rest": 2}, "shares_of_the_lowest_empty_state_percent": {"Pu 5f": 74, "O 2p": 17, "As 4p": 2, "As 4s": 1, "the rest": 6}, "other_spins_edge_below_the_valence_band_top_eV": 0.05, "other_spins_edge_above_the_conduction_band_bottom_eV": 0.53, "top_and_bottom_have_opposite_spins": false}, "structure": {"cell": {"a": 8.748, "b": 5.729, "c": 8.422, "beta": 93.81}, "sites": [["Tl", "2a", 0, 0, 0], ["Pu", "2c", 0, 0, 0.5], ["As", "4i", 0.3695, 0, 0.7148], ["O", "4i", 0.2383, 0, 0.5529], ["O", "4i", 0.3028, 0, 0.8907], ["O", "8j", 0.0191, 0.2606, 0.3179]], "relaxed_in": "r²SCAN+U (U = 1 eV on Pu)", "starting_structure": "a calculated one from the Alexandria database"}, "ground_state": {"method": "r²SCAN+U", "program": "dft", "energy_above_hull_meV_per_atom": 99, "magnetic_order": "ferromagnetic", "kind_of_order_is_decided_in_this_method": false}, "notes_on_the_results": {"notes": ["The remaining notes are on the crystal's structure and ground state.", "The ground state's moments on plutonium are the spins alone, without the orbital moments that spin–orbit coupling brings. The real moments on plutonium, and their order, may be quite different, or they may vanish.", "The magnetic order is undecided, since the lowest states are too close to rank with confidence.", "The gap depends on the order: in r²SCAN+U and on the same k-points, another state, with opposed spins and no net moment, has a gap that is 0.05 eV wider.", "The electrons with a U may settle in several states, and this is the lowest that a search found in this cell."]}, "run_times": {"this_property": ["r²SCAN+U single point with density of states (12 atoms, 108 k-points, 1,008-point k-mesh for the density of states, spin-polarised): 2.6 min on 16 vCPUs (Intel Xeon)."]}}